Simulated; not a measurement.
{"formula": "MoP", "space_group": "P-6m2", "property": "dilute substitutional solute", "of": {"solute": "Mn"}, "method": {"name": "r²SCAN supercell, relaxed in a fixed cell and corrected for its strain", "program": "dft", "known_error": "In pure non-magnetic metals, plain r²SCAN missed 22 measured heats of solution by 0.13 eV on average and up to 0.5, 32 changes of volume by 0.6 Å³ and up to 3.8, with transition metals' the worst, and 18 bindings with a vacancy by 0.07 eV and up to 0.2, and all three heats at saturation were 0.3 to 0.7 eV too high; no compound was checked."}, "notes": ["One atom of Mn took the place of one of Mo or P in a supercell of 54 atoms that repeats every 9.5 Å, and the atoms were relaxed in the fixed cell. Each of two unlike sites was calculated.", "No site between the atoms was calculated. Each relaxation kept its starting symmetry, so a lower form with less would have been missed. Zero-point motion and the entropy of vibrations are left out."], "structure": {"cell": {"a": 3.235, "c": 3.182}, "sites": [["Mo", "1a", 0, 0, 0], ["P", "1d", "1/3", "2/3", 0.5]], "relaxed_in": "r²SCAN", "starting_structure": "a measured one from the Crystallography Open Database"}, "values": {"replaces": "Mo", "heat_of_solution_from_its_element_eV": -0.21, "chemical_potential_of_the_replaced_atom_for_that_heat_from_its_element_eV": -1.16, "heat_of_solution_at_saturation_eV": 0.65, "change_of_volume_Å3_per_solute_atom": -1.3, "solute_moment_μB": 2.9}, "ground_state": {"method": "r²SCAN", "program": "dft", "energy_above_hull_meV_per_atom": 0, "magnetic_order": "none"}, "notes_on_the_results": {"notes": ["Its heat of solution on Mo is −0.21 eV, counted from antiferromagnetic δ-Mn (space group Im-3m, lower in r²SCAN than its usual form), so dissolving it gives off heat. That is for the growth of the host that favours the solute most, with a chemical potential, counted from the element at 0 K, of −1.16 eV for Mo, in equilibrium with solid MoP₂ from the Materials Project. It would be 1.74 eV on P, in the growth that favours each. So those differences aren't site preferences. In a growth in which the host is poorest in Mo, the Mn prefers the site of Mo to that of P by 3.11 eV. In a growth in which the host is poorest in P, the Mn prefers the site of Mo to that of P by 0.79 eV. At saturation the heat on Mo is 0.65 eV, with chemical potentials, counted from the elements at 0 K, of −0.86 eV for Mn and −1.16 eV for Mo, in equilibrium with solid MnP from the Materials Project. The higher that is, the less dissolves.", "Relaxing moves the nearest atoms: 6 P by 0.02 Å inwards on average. By the cell's stress and the host's bulk modulus, each atom of Mn would shrink the crystal by 1.3 Å³, or 9% of a mean atom's volume. The Mn has a moment of 2.85 μB. A real solute's may fluctuate or be screened, which this calculation can't show, and its size and heat depend on it. The cell has a net moment of 2.44 μB, along the solute's."]}, "run_times": {"this_property": ["Choice of a supercell: 3 s on 16 vCPUs (AMD EPYC).", "r²SCAN single point, 3 runs (2 atoms, 18×18×18 k-mesh): 6 to 9 s each on 4 vCPUs (AMD EPYC), summing to 21 s.", "r²SCAN single point, 4 runs (54 atoms, spin-polarised): from 37 s (3×3×3 k-mesh) to 2.5 min (6×6×6 k-mesh) on 16 vCPUs (AMD EPYC), summing to 6.1 min.", "r²SCAN relaxation in a fixed cell, 6 runs (54 atoms, 3×3×3 k-mesh): from 22 s (4 steps) to 66 s (spin-polarised, 5 steps) on 16 vCPUs (AMD EPYC), summing to 3.9 min.", "Together these used 2.7 vCPU-hours.", "Its runs, timed or not, include those on the perfect crystal, but not any shared ones behind its elements' energies and its competing phases."]}}